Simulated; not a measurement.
{"subject": "Diffusion of one O adatom on bare WC(0001), ending in W", "series": ["Adatoms on bare WC(0001), ending in W, in which the adatom changes", "O adatoms on bare faces of compounds and semiconductors, in which the substrate changes"], "substrate": "The cell has W₄₈C₃₆ and one adatom, in 10.07 × 10.07 Å at 120°, and is 24.0 Å high. The slab was cut from the bulk crystal, with 7 atomic layers, and W outermost on both sides. The lowest 3 are held at the bulk's places. Its lattice constants are r²SCAN+rVV10's. The clean slab was relaxed in each semilocal method, also from one random shake, which found nothing lower by over 0.02 eV.", "method": {"r²SCAN+rVV10": "Plane-wave PAW in the DFT code, with a cutoff of 570 eV (the middle of a smooth one), 3 × 3 k-points centred on Γ, Gaussian smearing of 0.15 eV extrapolated to zero, and a dipole correction. Sites and saddles were run without spin, unless a test of each found a lower magnetic state. Each site and saddle is converged to 0.03 eV/Å on DFT's own forces, and each saddle's DFT curvature along its path is negative or nearly zero, unless a doubt says otherwise. Forces had an SCF tolerance of 1e-6 eV an atom, which is looser than the default. Each energy had the default, and the program's search for lower electronic states.", "rev-vdW-DF2": "Converged in the same way in the same cell, with a cutoff of 510 eV. Its points began at r²SCAN+rVV10's, and it had no search of its own for other sites or paths.", "RPBE": "Converged in the same way in the same cell, with a cutoff of 510 eV. Its points began at r²SCAN+rVV10's, and it had no search of its own for other sites or paths.", "search": "The learned potential PET-MAD-S v1.6.0, corrected to this case's 21 r²SCAN+rVV10 points, proposed the structures. From 6 unlike places it found 2 sites and traced 2 paths between sites. Exchange with the surface's atoms isn't covered. Every energy here is DFT's, but which sites a saddle joins, and the stability of each point in other directions, rest on that corrected potential.", "left_out": "The energies have no zero-point or thermal part, and no spin–orbit coupling. The cell is neutral, and the surface has no defects but those named."}, "known_errors": ["Against 87 measured barriers on flat faces, mostly of metals, r²SCAN+rVV10's median error is 26% (0.08 eV), more often too high than too low, which misses our mark of 20%. Between cases that share an adatom or a substrate and differ by over 0.1 eV, it has the right order in 169 of 186 pairs, with a mean error of 47% of the mean difference. The measurements have errors too, and those of different laboratories sometimes differ severalfold. Only 9 of them aren't on metals (Ge(001), Si(001), TiO2(110), graphene), and there the median error is 31% (0.09 eV), or 26% in PBEsol.", "Against 26 measured adsorption energies of metal atoms, nearly all on metals, r²SCAN+rVV10's median error is 26% (0.53 eV; always guessing the measured median gives 15%), and it binds too strongly in 21. That misses our mark of 10%.", "A harder search from other starts, begun on another potential, was made for 19 random cases of this sort (4 slower ones, on the less symmetric faces above all, had not ended, and may do worse). It changed 1 of 18 barriers by over 0.03 eV (+0.12 eV), and 3 more had a value in only one of the searches. Rearranged structures are only met by chance, and it met one over 0.1 eV below the usual search's lowest in 4 of those cases. In one its lowest site was 0.1 eV (3%) lower.", "Thicker or wider slabs of this sort weren't tried with an adatom."], "meanings": "An adsorption energy is from the clean slab and the free atom, and is negative where the atom binds. A barrier for hopping is the highest saddle on the lowest route that was found from the adatom's lowest site to a copy of it, less that site's energy. A structure counts as rearranged, and not as a site, if an atom of the slab has left its place, or if the adatom lies over 2 Å below where it would touch the slab from above (by covalent radii).", "energies_eV": {"barrier for hopping, in the easiest direction": {"r²SCAN+rVV10": 1.053, "rev-vdW-DF2": 1.014, "RPBE": 0.942}, "adsorption energy": {"r²SCAN+rVV10": -7.745, "rev-vdW-DF2": -7.887, "RPBE": -7.129}}, "agreement_between_methods": ["The barrier for hopping spans 0.111 eV among these 3 methods, or 11% of their mean size.", "The adsorption energy spans 0.758 eV among these 3 methods, or 10% of their mean size.", "They agree on the sign of each energy that more than one of them gives."], "rates_per_second": {"about": "At 25, 100, 250 and 400 °C, for crossing one copy of that saddle from the site that its barrier counts from, by transition-state theory with no tunnelling or recrossing. Every method takes r²SCAN+rVV10's prefactors, which treat the adatom alone, on a held slab, as a quantum harmonic oscillator. The prefactors haven't been checked against measurements, and an error of 0.1 eV in a barrier changes a rate 49-fold at 25 °C and 5.6-fold at 400 °C.", "hopping, in the easiest direction": {"prefactor": "1.6e13, 1.5e13, 1.4e13, 1.3e13 (from vibrations of 12.0, 12.0 and 17.2 THz at the site, and 12.0 and 16.1 THz across the saddle)", "r²SCAN+rVV10": "2.5e-5, 8.7e-2, 9.8e2, 1.7e5", "rev-vdW-DF2": "1.1e-4, 2.9e-1, 2.3e3, 3.4e5", "RPBE": "1.9e-3, 2.8e0, 1.2e4, 1.2e6", "fastest_over_slowest": "75, 32, 12, 6.8"}}, "routes_in_r²SCAN+rVV10": {"barrier for hopping, in the easiest direction": "Routes of this height span the whole plane. On the corrected potential one of them has 2 moves, of 1.7 and 1.7 Å, and advances by (2.5, -1.4) Å."}, "sites_and_saddles_in_r²SCAN+rVV10": {"lowest site": {"nearest_neighbours_A": "3 W at 2.05", "height_over_the_clean_slab's_outermost_atom_A": 1.21, "most_displaced_atom_of_the_slab": "W, by 0.04 Å", "adatom's_Bader_charge_e": -1.15, "adatom's_Hirshfeld_moment_muB": 0.0, "change_in_the_work_function_eV": 0.04, "atoms_around_the_adatom_A": "O 0.00 0.00 0.00; W 0.83 1.45 -1.19; W 0.83 -1.45 -1.19; W -1.67 0.00 -1.19; C 0.00 0.00 -2.59; W 3.40 0.00 -1.21; W -1.70 -2.95 -1.21; W -1.70 2.95 -1.21; C 2.51 1.45 -2.56; C 2.51 -1.45 -2.56; C 0.00 2.90 -2.56; C 0.00 -2.90 -2.56; C -2.51 -1.45 -2.56; C -2.51 1.45 -2.56"}, "saddle of the hop": {"energy_over_the_lowest_site_eV": 1.053, "nearest_neighbours_A": "2 W at 2.00, 1 W at 2.28", "height_over_the_clean_slab's_outermost_atom_A": 1.29, "most_displaced_atom_of_the_slab": "W, by 0.08 Å", "adatom's_Bader_charge_e": -1.18, "adatom's_Hirshfeld_moment_muB": 0.0, "change_in_the_work_function_eV": -0.07, "adatom's_rough_share_of_the_motion_along_the_path": 0.93, "atoms_around_the_adatom_A": "O 0.00 0.00 0.00; W -0.53 1.49 -1.24; W -0.53 -1.49 -1.24; W 1.91 0.00 -1.25; C -1.43 0.00 -2.61; C 1.10 1.47 -2.64; C 1.10 -1.47 -2.64; W -3.16 0.00 -1.28; W 1.94 2.94 -1.31; W 1.94 -2.94 -1.31; C -1.43 -2.92 -2.66; C -1.43 2.92 -2.66"}, "other site 1": {"energy_over_the_lowest_site_eV": 1.036, "nearest_neighbours_A": "3 W at 2.07", "height_over_the_clean_slab's_outermost_atom_A": 1.29, "most_displaced_atom_of_the_slab": "W, by 0.06 Å", "adatom's_Bader_charge_e": -1.2, "adatom's_Hirshfeld_moment_muB": 0.0, "change_in_the_work_function_eV": 0.04, "atoms_around_the_adatom_A": "O 0.00 0.00 0.00; W -0.83 1.44 -1.23; W -0.83 -1.44 -1.24; W 1.67 0.00 -1.24; C 0.84 -1.46 -2.63; C 0.84 1.46 -2.63; C -1.69 0.00 -2.63; W 1.70 -2.94 -1.30; W 1.70 2.94 -1.30; W -3.40 0.00 -1.30"}}, "clean_surface": {"work_function_eV": {"r²SCAN+rVV10": 5.18, "rev-vdW-DF2": 5.11, "RPBE": 4.81}, "top_layer's_d_band_centre_from_the_Fermi_level_eV": {"r²SCAN+rVV10": {"W": 0.45}}}, "free_atom": {"moment_muB": {"r²SCAN+rVV10": 2.0, "rev-vdW-DF2": 2.0, "RPBE": 2.0}}, "run_times": ["r²SCAN+rVV10 relaxation of a clean slab (84 atoms): 477 s on 16 vCPUs (Intel Xeon).", "search for sites and paths on the learned potential PET-MAD-S v1.6.0 (85 atoms): 117 s on 8 vCPUs (AMD EPYC).", "r²SCAN+rVV10 single points that steer the search in the DFT code, 2 runs (85 atoms): 9 to 15 s each on one H100.", "search for sites and paths on the learned potential PET-MAD-S v1.6.0, corrected to the DFT points so far, 3 runs (85 atoms): 108 to 210 s each on 8 vCPUs (AMD EPYC).", "r²SCAN+rVV10 points that settle a minimum, and its search for lower states, in the DFT code, 2 runs (85 atoms): 86 to 97 s each on one H100.", "r²SCAN+rVV10 points that settle a saddle, and its search for lower states, in the DFT code, 2 runs (85 atoms): 56 to 75 s each on one H100.", "r²SCAN+rVV10 single point of a clean slab, with the search for lower states, in the DFT code (84 atoms): 519 s on 16 vCPUs (AMD EPYC).", "r²SCAN+rVV10 states of a free atom in the DFT code (1 atoms): 51 s on 8 vCPUs (AMD EPYC).", "r²SCAN+rVV10 single points for the adatom's vibrations in the DFT code, 2 runs (85 atoms): 22 s each on one H100.", "rev-vdW-DF2 relaxation of a clean slab, 2 runs (84 atoms): 36 to 369 s each on 16 vCPUs (AMD EPYC).", "rev-vdW-DF2 single point of a clean slab, with the search for lower states, in the DFT code (84 atoms): 22 s on one H100.", "rev-vdW-DF2 states of a free atom in the DFT code (1 atoms): 38 s on 8 vCPUs (AMD EPYC).", "rev-vdW-DF2 points that settle a minimum, and its search for lower states, in the DFT code (85 atoms): 33 s on one H100.", "rev-vdW-DF2 points that settle a saddle, and its search for lower states, in the DFT code (85 atoms): 60 s on one H100.", "RPBE relaxation of a clean slab, 2 runs (84 atoms): 22 to 275 s each on 16 vCPUs (AMD EPYC).", "RPBE single point of a clean slab, with the search for lower states, in the DFT code (84 atoms): 25 s on one H100.", "RPBE states of a free atom in the DFT code (1 atoms): 16 s on 8 vCPUs (AMD EPYC).", "RPBE points that settle a minimum, and its search for lower states, in the DFT code (85 atoms): 26 s on one H100.", "RPBE points that settle a saddle, and its search for lower states, in the DFT code (85 atoms): 73 s on one H100."]}